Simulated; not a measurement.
{"formula": "BaCoRuO6", "space_group": "P312", "property": "magnetic ordering temperature, exchange couplings and magnons", "method": {"name": "r²SCAN+U (U = 2.3 eV on Co) fit to collinear orders' energies, with a classical Monte Carlo", "program": "The DFT code and UppASD 6.0.2", "known_error": "On oxides and fluorides with a U it was mostly too low, and came within a quarter of the measured ordering temperature for 7 of 9 in our first test but only 1 of 11 in a second, where it gave 0.1 to 2 times the measured one, and it was far too high for a ferromagnetic iodide."}, "notes": ["The couplings are from the energies of collinear orders, with the relaxed crystal held. 16 runs were made, in cells of up to 36 atoms. The k-meshes have 36 to 108 points.", "The magnons are from linear spin-wave theory without anisotropy.", "The Curie–Weiss temperature is much rougher than an ordering temperature, and can have the wrong sign where couplings compete.", "A coupling's neighbours are the number of such pairs that an atom of its first site has, on average.", "With the same couplings, quantum spins S would have mean-field and Curie–Weiss temperatures (S + 1)/S times as large as these classical ones.", "With a U the couplings and magnons may still be too strong. Classical spins order too low, which can hide that in the temperature.", "The remaining notes are on the crystal's structure and ground state.", "r²SCAN+U can choose the wrong magnetic order, or give one to a crystal that really has none."], "caution": "The crystal's structure or ground state is in some doubt; see the notes after the results.", "values": {"neel_temperature_K": 23, "mean_field_temperature_K": 30, "curie_weiss_temperature_K": 5.7, "model_keeps_the_order": true, "magnon_bandwidth_meV": 19, "fastest_magnon_speed_km_per_s": 5.4, "mean_spins_with_what_they_induce_μB": {"Ru": 1.0}, "chief_couplings": [{"pair": "Ru–Ru", "distance_Å": 5.06, "neighbours": 6, "spins": "parallel", "J_meV": 0.68}, {"pair": "Ru–Ru", "distance_Å": 5.64, "neighbours": 2, "spins": "opposed", "J_meV": -1.4}, {"pair": "Ru–Ru", "distance_Å": 7.58, "neighbours": 6, "spins": "opposed", "J_meV": -0.07}, {"pair": "Ru–Ru", "distance_Å": 7.58, "neighbours": 6, "spins": "opposed", "J_meV": 0.02}, {"pair": "Ru–Ru", "distance_Å": 8.76, "neighbours": 6, "spins": "parallel", "J_meV": 0.09}]}, "structure": {"cell": {"a": 5.057, "c": 5.642}, "sites": [["Ba", "1a", 0, 0, 0], ["Co", "1d", "1/3", "2/3", 0.5], ["Ru", "1f", "2/3", "1/3", 0.5], ["O", "6l", 0.0024, 0.3978, 0.6873]], "relaxed_in": "r²SCAN+U (U = 2.3 eV on Co)", "starting_structure": "a calculated one from the Alexandria database"}, "ground_state": {"method": "r²SCAN+U", "program": "dft", "energy_above_hull_meV_per_atom": 45, "magnetic_order": "antiferromagnetic"}, "notes_on_the_results": {"notes": ["They are fitted to E = −Σ J e·e over pairs of unit vectors, so a positive J favours parallel spins. There are 5 couplings, out to 8.8 Å, which take in those of longer bonds. The fit misses the energies by 0.01 meV per spin, where those energies span 6.0 meV per spin.", "All of one atom's couplings add up to: Ru +7.74 meV. In such a sum each counts as positive where it favours this order. In the model, parallel spins lie 3.1 meV per spin above this order, with the structure held.", "In the model this order is stable against every small turn, so no spiral, canting or other order lies lower.", "The remaining notes are on the crystal's structure and ground state.", "The crystal has moments on Ru, which has no U, and in our tests on such compounds the gap in r²SCAN+U was typically a third of HSE06's.", "The ground state leaves out spin–orbit coupling, which is strong on Ru, and can change or remove the moments, and with them the order and any gap."]}, "run_times": {"this_property": ["r²SCAN+U single point, 2 runs (18 atoms, 108 k-points, spin-polarised): 37 to 47 s each on 4 vCPUs (AMD EPYC).", "r²SCAN+U single point, 14 runs (spin-polarised): from 14 s (18 atoms, 80 k-points) to 64 s (36 atoms, 36 k-points) on 16 vCPUs (AMD EPYC), summing to 8.3 min.", "UppASD, classical Heisenberg Monte Carlo temperature scan with the model's ground state and spin waves (2 spins and 26 couplings per cell, supercells of some thousands of spins): 15 s on 16 vCPUs (Intel Xeon).", "Together these used 2.4 vCPU-hours."]}}